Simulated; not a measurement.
{"formula": "Zn2Ga5Al4", "space_group": "P-1", "property": "Bader charges", "method": {"name": "r²SCAN, with Bader's analysis of the density", "program": "our DFT code", "known_error": "In our tests on over 100 crystals, our DFT code's and VASP's mean charges of an element differed by 0.01 e in the median, and by about 0.3 e at most, in perchlorates, where our DFT code's match a calculation with all the electrons."}, "notes": ["Sites are numbered by element in the order of the structure's list, and are given only where an element's atoms differ by 0.05 e or more.", "A Bader charge is not an oxidation state: in a salt it's usually smaller, and in an alloy it also counts how the atoms share the space.", "Our own script averages the atoms' charges, and gives any maximum of the density on a bond between two like atoms of a non-metal or metalloid to those atoms.", "Electrons between the atoms, as in an electride, count as an atom's unless the density has a maximum there.", "The remaining notes are on the crystal's structure and ground state.", "The crystal's structure is within 0.1 Å of space group C2/m."], "values": {"mean_charges_e": {"Zn": -0.2, "Ga": -0.37, "Al": 0.56}, "charges_of_unlike_sites_e": {"Ga1": -0.28, "Ga2": -0.47, "Ga3": -0.31, "Al1": 0.52, "Al2": 0.6}, "mean_basin_volumes_Å3": {"Zn": 15.9, "Ga": 18.4, "Al": 14.0}}, "structure": {"cell": {"a": 2.83, "b": 7.086, "c": 9.413, "alpha": 74.12, "beta": 81.81, "gamma": 89.56}, "sites": [["Zn", "2i", 0.1869, 0.4617, 0.6284], ["Ga", "1a", 0, 0, 0], ["Ga", "2i", 0.0883, 0.7187, 0.8232], ["Ga", "2i", 0.3567, 0.8968, 0.283], ["Al", "2i", 0.2761, 0.183, 0.4477], ["Al", "2i", 0.4493, 0.6381, 0.0987]], "relaxed_in": "r²SCAN", "starting_structure": "a calculated one from the Alexandria database"}, "ground_state": {"method": "r²SCAN", "program": "our DFT code", "energy_above_hull_meV_per_atom": 95, "magnetic_order": "none"}, "run_times": {"this_property": ["Our DFT code, r²SCAN single point with Bader charges (11 atoms, 540 k-points): 15 s on 16 vCPUs (AMD EPYC)."]}}